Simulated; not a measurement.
{"guest": "Sn", "face": "δ-Ni₂Si(100)", "about": "Sn in place of Ni, from the face inwards. That bears on whether it gathers at the face of a growing film of Ni2Si, or is buried in it. The face was cut from the crystal with a = 5.02, b = 3.71, c = 7.04 Å, with Ni outermost.", "method": "Plane-wave PAW DFT in VASP 6.6.1, with its usual datasets at 450 eV. rev-vdW-DF2 made the structures, from the proposals of the learned potential PET-MAD. RPBE, BEEF-vdW and r²SCAN+rVV10 are single points on those, with all lengths scaled to each one's own lattice. The face is an ideal one, in a small cell with no other defect, and energies are electronic unless they say otherwise. The slab is Ni40Si20, 11.9 Å thick with its lowest 24 atoms held, in a cell of 0.52 nm² by 25.6 Å. Its k-mesh is 3×3 for structures and 4×5 shifted for energies, which are extrapolated from a Gaussian smearing of 0.2 eV, and have a dipole correction. The slab's runs have no spin, and each state was tested for a magnet from one start in rev-vdW-DF2. As the clean slab relaxed, an atom moved by 0.44 Å from the ideal cut. Against rev-vdW-DF2's, lengths are +1.2% in RPBE, +0.7% in BEEF-vdW, -0.9% in r²SCAN+rVV10. The guest is counted from solid α-Sn, and the atom that it replaces from ferromagnetic solid Ni, which needn't be in equilibrium with this compound.", "search": "One Ni atom was replaced in each of 4 of its planes, which belong to 2 unlike sublattices. Energies are compared within each. At each site, PET-MAD relaxed 32 starts up to 1.5 Å off the site, and DFT the lowest one or two that stayed within 2.4 Å of it and left the other atoms on theirs. Any structure in which whole planes of the film had slid was set aside, even if lower, since these values are for the unfaulted film. The guest may be lower between the atoms, on top of the face, or where a neighbour has filled the site, none of which is sought here, and nor is any barrier.", "known_errors": ["Our check against measurements, mostly quoted ones, had only lone atoms in pure metals, with no halogen and only two on a lattice site. It added the interstitials' zero-point energies. For the deepest H's energy against the enthalpy of solution in the bulk, in 14 cases (H), rev-vdW-DF2 was off by a mean 0.11 eV (24% of their mean size), and by 21% in the changes between them, which met our mark. The first figure is 42% in RPBE, 52% in BEEF-vdW and 23% in r²SCAN+rVV10. For the face's state against the deepest, beside the enthalpy of segregation, in 15 cases (C, S, Si and H), rev-vdW-DF2 was off by a mean 0.29 eV (23% of their mean size), and by 56% in the changes between them, which missed our mark. The first figure is 25% in RPBE, 25% in BEEF-vdW and 30% in r²SCAN+rVV10. Those on a lattice site were off by 0.70 eV (50%) and 0.75 eV (79%), against measurements that we had marked beforehand as weak.", "In random samples, the differences between a case's states and tops moved by a mean 0.01 eV (1% of their mean size) and at most 0.10 eV, in 174 cases, with two more k-points each way in rev-vdW-DF2. Lone atoms' formation energies then moved by a mean 0.01 eV (1% of their mean size) and at most 0.14 eV, in 171 cases. The Bader charges' grid wasn't tested.", "Our DFT code, a second code with its own datasets, differed on the energies between states and tops by a mean 0.02 eV (1% of their mean size) and at most 0.14 eV, in 122 cases, and in r²SCAN+rVV10 by a mean 0.02 eV (1% of their mean size) and at most 0.15 eV, in 122 cases. It didn't repeat the formation energies.", "On lattice sites, a larger slab moved those differences in rev-vdW-DF2 by a mean 0.11 eV (13% of their mean size) and at most 0.53 eV, in 18 cases, and the formation energies by a mean 0.09 eV (5% of their mean size) and at most 0.59 eV, in 20 cases.", "Between the atoms, a larger slab moved those differences in rev-vdW-DF2 by a mean 0.08 eV (4% of their mean size) and at most 0.37 eV, in 9 cases, and the formation energies by a mean 0.05 eV (4% of their mean size) and at most 0.20 eV, in 9 cases.", "With three times the starts, on the same potential, 1 of 119 states and 1 of 15 tops were new or over 0.05 eV lower."], "sites": [{"site_under_the_outermost_atoms_Å": 0.0, "sublattice": "A", "the_guest_lies": "in the site", "formation_energy_eV": {"rev-vdW-DF2": -0.57, "RPBE": -0.42, "BEEF-vdW": -0.54, "r²SCAN+rVV10": -0.58, "range": "0.16 eV, 30% of their mean size", "signs": "agree"}, "energy_over_that_at_4.4_Å_eV": {"rev-vdW-DF2": -3.61, "RPBE": -3.46, "BEEF-vdW": -3.63, "r²SCAN+rVV10": -3.88, "range": "0.42 eV, 12% of their mean size", "signs": "agree"}, "in_rev-vdW-DF2": {"move_off_the_site_Å": 0.76, "height_over_the_clean_face's_outermost_atoms_Å": 0.76, "nearest_neighbours_Å": {"Si": [2.77, 2.84, 2.84], "Ni": [2.81, 2.9, 2.9, 3.13]}, "bader_charge_e": 0.4, "largest_move_of_a_film_atom_Å": 0.36, "it_and_its_neighbours_Å": "Sn 0.00 0.00 0.76; Si -2.06 -1.09 -0.73; Ni 2.17 1.14 -0.62; Si 0.22 2.26 -0.95; Si 1.99 -1.10 -0.95; Ni -1.75 1.10 -1.27; Ni -0.07 -2.08 -1.27; Ni 0.53 0.27 -2.31"}}, {"site_under_the_outermost_atoms_Å": 0.7, "sublattice": "B", "the_guest_lies": "beside or over the vacancy, rather than in it", "formation_energy_eV": {"rev-vdW-DF2": -0.08, "RPBE": 0.05, "BEEF-vdW": -0.04, "r²SCAN+rVV10": -0.06, "range": "0.13 eV, of values near zero", "signs": "differ"}, "energy_over_that_at_3.8_Å_eV": {"rev-vdW-DF2": -2.51, "RPBE": -2.52, "BEEF-vdW": -2.66, "r²SCAN+rVV10": -2.65, "range": "0.15 eV, 6% of their mean size", "signs": "agree"}, "in_rev-vdW-DF2": {"move_off_the_site_Å": 1.41, "height_over_the_clean_face's_outermost_atoms_Å": 0.73, "nearest_neighbours_Å": {"Ni": [2.61, 3.12, 3.12], "Si": [2.66, 2.81, 2.81]}, "bader_charge_e": 0.38, "largest_move_of_a_film_atom_Å": 0.23, "it_and_its_neighbours_Å": "Sn 0.00 0.00 0.73; Ni -2.21 -1.17 -0.01; Si 2.03 1.07 -0.62; Si -2.11 1.00 -0.83; Si -0.36 -2.31 -0.83; Ni -0.02 1.88 -1.76; Ni 1.54 -1.09 -1.76"}}, {"site_under_the_outermost_atoms_Å": 3.8, "sublattice": "B", "the_guest_lies": "beside or over the vacancy, rather than in it", "formation_energy_eV": {"rev-vdW-DF2": 2.43, "RPBE": 2.57, "BEEF-vdW": 2.62, "r²SCAN+rVV10": 2.6, "range": "0.19 eV, 7% of their mean size", "signs": "agree"}, "in_rev-vdW-DF2": {"move_off_the_site_Å": 2.04, "height_over_the_clean_face's_outermost_atoms_Å": -1.79, "nearest_neighbours_Å": {"Ni": [2.46, 2.46, 2.49, 2.51, 2.59, 2.59, 2.75, 2.75], "Si": [2.66, 2.72, 2.89, 2.89]}, "bader_charge_e": 0.49, "largest_move_of_a_film_atom_Å": 1.49, "it_and_its_neighbours_Å": "Sn 0.00 0.00 -1.79; Ni -1.48 1.89 -2.30; Ni 0.72 -2.29 -2.30; Ni 2.20 1.16 -1.92; Ni -2.19 -1.16 -1.37; Ni 1.93 -0.94 -0.34; Ni 0.31 2.12 -0.34; Si 0.13 0.07 0.87; Si -1.71 -0.91 -3.69; Ni -0.31 -2.06 0.01; Ni -1.87 0.91 0.01; Si 0.60 2.43 -3.23; Si 2.35 -0.88 -3.23"}}, {"site_under_the_outermost_atoms_Å": 4.4, "sublattice": "A", "the_guest_lies": "in the site", "formation_energy_eV": {"rev-vdW-DF2": 3.05, "RPBE": 3.04, "BEEF-vdW": 3.09, "r²SCAN+rVV10": 3.29, "range": "0.25 eV, 8% of their mean size", "signs": "agree"}, "in_rev-vdW-DF2": {"move_off_the_site_Å": 0.19, "height_over_the_clean_face's_outermost_atoms_Å": -4.23, "nearest_neighbours_Å": {"Ni": [2.55, 2.56, 2.56, 2.67, 2.67, 2.71, 2.71, 2.78], "Si": [2.63, 2.63, 2.78, 2.78, 2.78]}, "bader_charge_e": 0.53, "largest_move_of_a_film_atom_Å": 0.55, "it_and_its_neighbours_Å": "Sn 0.00 0.00 -4.23; Ni -2.20 -1.16 -3.65; Ni 0.04 2.08 -2.75; Ni 1.74 -1.14 -2.75; Si 1.57 -1.44 -5.77; Si -0.31 2.11 -5.77; Ni -0.52 -2.40 -5.28; Ni -2.27 0.93 -5.28; Ni -0.55 -0.29 -6.86; Ni -0.57 -0.30 -1.60; Si -2.12 1.07 -2.80; Si -0.31 -2.36 -2.79; Si 2.23 1.18 -3.07; Ni 1.66 0.88 -6.28"}}], "doubts": ["Some of these results are doubtful; see the notes after them."], "notes_on_the_results": {"doubts": ["The clean slab may be a magnet, as its test with spin gave no usable energy.", "The state at 3.8 Å has one of the film's atoms 1.5 Å off its site, so its energy includes that rearrangement."]}, "run_times": ["rev-vdW-DF2 single points on a crystal at several volumes in VASP, 3 runs (1 to 12 atoms): 356 to 1,033 s each on 16 vCPUs (AMD EPYC).", "RPBE single points on a crystal at several volumes in VASP, 3 runs (1 to 12 atoms): 39 to 621 s each on 16 vCPUs (AMD EPYC, Intel Xeon).", "BEEF-vdW single points on a crystal at several volumes in VASP, 3 runs (1 to 12 atoms): 380 to 1,097 s each on 16 vCPUs (AMD EPYC, Intel Xeon).", "r²SCAN+rVV10 single points on a crystal at several volumes in VASP, 3 runs (1 to 12 atoms): 106 to 1,146 s each on 16 vCPUs (AMD EPYC).", "a search with the learned potential PET-MAD, 5 runs (60 atoms): 45 to 146 s each on 16 vCPUs (AMD EPYC, Intel Xeon).", "rev-vdW-DF2 relaxation of a slab in VASP, with the learned potential PET-MAD choosing the steps, 7 runs (60 atoms): 630 to 1,276 s each on 16 vCPUs (AMD EPYC).", "rev-vdW-DF2 single point on a slab in VASP, with Bader's charges by critic2, 5 runs (60 atoms): 460 to 778 s each on 16 vCPUs (AMD EPYC, Intel Xeon).", "RPBE, BEEF-vdW and r²SCAN+rVV10 single points on a slab in VASP, 5 runs (60 atoms): 2,799 to 5,263 s each on 16 vCPUs (AMD EPYC, Intel Xeon).", "rev-vdW-DF2 test for spin in VASP, 5 runs (60 atoms): 4,965 to 8,215 s each on 16 vCPUs (AMD EPYC)."]}